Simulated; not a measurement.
{"formula": "MnTi4S8", "space_group": "C2/m", "property": "magnetic moments under pressure", "method": {"name": "r²SCAN, from cells of slightly less and more volume with the shape and atoms relaxed, at 0 K", "program": "dft", "known_error": "In our tests of r²SCAN on three strongly magnetic metals, the net moment's fall with pressure was within 12% of the measured one in two of them, but three times too small in YFe₂, and in 29 crystals whose d ln m/d ln V was 1 or more, another meta-GGA found no magnetic order in half, and typically differed by a factor of two in the rest."}, "notes": ["The remaining notes are on the crystal's structure and ground state.", "Without a U, r²SCAN can turn an insulating sulfide or selenide with moments into a metal, as r²SCAN did GaV₄S₈ in our tests, though most such metals had no gap in HSE06 either.", "r²SCAN can give a metal moments that are too large, or that the real one lacks, and can choose the wrong order."], "caution": "The crystal's structure or ground state is in some doubt; see the notes after the results.", "structure": {"cell": {"a": 11.897, "b": 6.875, "c": 8.363, "beta": 134.78}, "sites": [["Mn", "2a", 0, 0, 0], ["Ti", "4h", 0, 0.2594, 0.5], ["Ti", "4i", 0.2585, 0, 0.0061], ["S", "4i", 0.031, 0, 0.3302], ["S", "4i", 0.4617, 0, 0.6664], ["S", "8j", 0.2132, 0.2478, 0.1691]], "relaxed_in": "r²SCAN", "starting_structure": "a guess, made by putting other elements into another crystal's structure, and relaxing or resizing it with learned potentials"}, "values": {"log_moment_slope_with_log_volume": 1.58, "hydrostatic_bulk_modulus_GPa": 48.9}, "ground_state": {"method": "r²SCAN", "program": "dft", "energy_above_hull_meV_per_atom": 0, "magnetic_order": "ferrimagnetic", "kind_of_order_is_decided_in_this_method": false}, "notes_on_the_results": {"notes": ["With 2% less and more volume (steps of 0.02 in ln V), and the shape and atoms relaxed, in the same magnetic order, the pressure changes by +1.03 and −0.93 GPa, which is a bulk modulus of 48.9 GPa. Each 1% of volume changes a by 0.56%, b by 0.22% and c by 0.38%, and the angles too.", "The integral of the spin density's size, which is 0.46 μB per atom, changes by −3.24% when squeezed and by +3.09% when stretched, so d ln m/d ln V is 1.58. The net moment changes by +0.062 and −0.059 μB per formula unit.", "The remaining notes are on the crystal's structure and ground state.", "The magnetic order is undecided, since the lowest states are too close to rank with confidence."]}, "run_times": {"this_property": ["r²SCAN relaxation in a fixed cell, 7 runs (13 atoms, 7×7×7 k-mesh, spin-polarised): from 22 s (1 step) to 65 s (5 steps) on 16 vCPUs (AMD EPYC), summing to 5.5 min."]}}